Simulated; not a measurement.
{"subject": "SiGe with In on 0.926% of the Si sites (2.2×10²⁰ cm⁻³)", "series": ["Dopants on 0.926% of the Si sites of SiGe (2.2×10²⁰ cm⁻³)", "In on Si in SiGe"], "host": {"name": "SiGe", "space_group": "F-43m", "conventional_vectors_ang": {"a": [5.547, 0.0, 0.0], "b": [0.0, 5.547, 0.0], "c": [0.0, 0.0, 5.547]}, "about": "Its lattice was relaxed beforehand in our DFT code, with r²SCAN. It's an ordered model of an alloy whose real crystals are usually disordered.", "conduction_edge_at": "0.83 of the way from Γ to X", "valence_edge_at": "Γ"}, "cell": {"about": "One neutral dopant in a periodic cell with the undoped lattice, so the dopants form an ordered array, all of them substitutional, with no pairs, clusters or compensating defects. It doesn't show whether so much can be dissolved, or how much of it would be active in a real sample. In particular, one neutral dopant can't form a negative DX centre by taking another's electron.", "formula": "Ge108Si107In", "nearest_dopants_apart_ang": 16.6, "vectors_ang": [[16.64, 0.0, 0.0], [0.0, 16.64, 0.0], [0.0, 0.0, 16.64]]}, "structure": {"method": "r²SCAN in VASP 6.6.1 (our patched build), on a k-mesh of 3×3×3, through Γ, with our own optimiser. PBEsol first relaxed 6 starts with no symmetry in a cell of 64 atoms: the dopant on its site, with its neighbours moved out or in, with a bond broken in either of two ways, and shaken. r²SCAN then relaxed the lowest few there, each with the symmetry that it nearly had, and the best once more with no symmetry and a bond stretched. The lowest, and up to three others that might be lower at this concentration, were then relaxed in this cell. A form with less symmetry is taken only if it's lower by about 0.03 eV. In r²SCAN, a dopant whose valence differs from the replaced atom's began with a moment, and unless one is given lost it, or was lower without it. A hybrid's own relaxation, which wasn't run, might trap a carrier that this leaves free.", "site": "Si site, beside 4 Ge", "point_group": "-43m", "keeps_the_site's_symmetry": true, "dopant's_move_ang": 0.0, "bonds_ang": ["Ge 2.553", "Ge 2.553", "Ge 2.553", "Ge 2.553"], "the_replaced_atom's_bonds_ang": ["Ge 2.402", "Ge 2.402", "Ge 2.402", "Ge 2.402"], "atoms_near_the_dopant_ang": ["In 0.000 0.000 0.000", "Ge -1.474 -1.474 -1.474", "Ge -1.474 1.474 1.474", "Ge 1.474 -1.474 1.474", "Ge 1.474 1.474 -1.474", "Si -0.018 2.800 2.800", "Si 0.018 2.800 -2.800", "Si 0.018 -2.800 2.800", "Si -0.018 -2.800 -2.800", "Si 2.800 -0.018 2.800", "Si 2.800 0.018 -2.800", "Si 2.800 2.800 -0.018", "Si 2.800 -2.800 0.018", "Si -2.800 0.018 2.800", "Si -2.800 -0.018 -2.800", "Si -2.800 2.800 0.018", "Si -2.800 -2.800 -0.018"]}, "lattice_strain": {"method": "r²SCAN in VASP 6.6.1 (our patched build): the doped cell's stress, less the undoped cell's and corrected for the plane waves' cutoff and the forces left on its atoms, over the host's stiffness. This is the strain that would free the cell, to first order, averaged over the dopant's orientations. It includes the free carriers' own effect. The bands below are at the undoped lattice, and the gap's further change is the undoped host's under this strain, in r²SCAN.", "known_error": "Against measured lattices, for 17 dopants in Si, Ge, diamond, GaAs, GaSb and two oxides, the median error in the strain over the dopants' density was 0.25 Å³, or 9%, with every sign right, which passed our check. In those oxides, Nb's in SrTiO₃ was 1% too large, and Sn's in In₂O₃ 37% too small. It has no layered host.", "mean_linear_strain_percent": 0.085, "linear_strain_over_the_dopants'_density_ang3": 3.93, "gap's_further_change_eV": 0.004}, "bands": {"method": "Each method is a self-consistent run in VASP 6.6.1 (our patched build) on the structure above, with a Gaussian smearing of 0.08 eV and no spin–orbit coupling. Our own script unfolds its orbitals by projecting them on the host's Bloch states. A doped cell's band edge is where most of the weight of the host's edge state has gone, so the dopant's own states may lie in the gap beyond it. Where the dopant splits degenerate states, an edge or valley is the mean of those that fold onto one k-point of the cell. Changes are from the same cell with no dopant, and an edge's own shift is against the mean potential at the cores of the host's atoms beyond the dopant's neighbours. A share on an atom is that of the weight within all the atoms' spheres. Carriers count as free where over half of their orbital (or 35%, if that gives a whole number of them) lies on the host's few states nearest the edge, or nearly all on its nearest dozen, and the edge itself holds some. Two filled orbitals that share one such state evenly count as one. The plane waves reach 330 eV, with the PAW files Ge_GW, In_d_GW and Si_GW. The undoped host's Fermi surface for that many carriers comes from fine k-meshes of its primitive cell, in the same method, at 0 K, and gives the rigid bands' values. The unfolded band's shift and slope at 4 pairs of k-points then give the values with the dopant, and those with the same carriers in a uniform background in its place. Those points lie away from the array's Bragg planes, on HSE06's surface for the nearest of 0.5, 1, 2 or 3 carriers in the cell. An ordered array also slows an orbital just by mixing in the host's states that it folds nearby, as a random alloy wouldn't. So the slope is divided by that which the same mixture of up to 14 of the nearest would have in the rigid bands. The Fermi level and the edges keep the array's repulsion between those states, except among nearly level ones, whose mean is taken. The optical mass is ne²/ε₀ωp², with ωp unscreened, so a measured plasma edge lies lower by about √ε∞. It has no enhancement by phonons. None of these functionals has the carriers' dynamical screening, which narrows a real doped crystal's gap, and only the hybrid has part of their exchange. The array folds host states near the valence edge onto each other, and the dopant's self-consistent potential mixes them. The scattering potential is the root-mean-square matrix element between those that first become nearly level, about 0.14 eV from the edge and 0.38 Å⁻¹ apart, times the cell's volume. Where a second band is nearly level at the same wavevector, the mean includes the element with it too, which may be zero by symmetry. In the Born approximation the rate of scattering between them goes as its square. It isn't a mobility, and says nothing of scattering between other states. It's left out where the dopant mixes them strongly with further levels.", "known_error": "The masses missed our check against measured plasma energies: for 10 pairs of host and dopant, HSE06's median error was 32%, and the meta-GGAs' 19 to 34%. In HSE06, Mo in In₂O₃ got no mass, and counts as a miss. P in Ge was within 1%, Sn in In₂O₃ about 10% too light, C in GaAs 45% too heavy, and Nb in SrTiO₃ 65% too light. Two labs' masses for Al in ZnO themselves differ by a factor of 1.8. The rise of the absorption edge, or of the Fermi level over the valence edge, missed our check: for 10 donors in oxides and GaN, HSE06's was always above the measured one, by a median of 0.24 eV, or 82%, and the meta-GGAs' by 0.23 to 0.29 eV. It had the right order in 39 of the 41 pairs of one lab's samples that differ by over 0.05 eV. The gap's narrowing by carriers missed our check: for Si in β-Ga₂O₃ and Zn in GaAs, HSE06 gave only about 12% of that inferred from measurements, and the meta-GGAs about 5%. In our tests on F in ZnO and Al in Si, a cutoff of 620 eV with finer grids moved the meta-GGAs' change of gap, Fermi level and mass by at most 1%. For Al in 54 atoms of Si, a finer k-mesh moved HSE06's by 3%, 1% and under 1%. The array's shape matters. For 147 dopants in two shapes of cell, scaled to one concentration, r²SCAN's change of gap differed by a median of 0.012 eV (28% of it), and for one in ten by over 0.04 eV, or more than its own size. Between two shapes of cell, for 120 donors and acceptors in r²SCAN, the dopant's effect on the Fermi level differed by a median of 0.006 eV (2% of its depth), and for one in ten by over 0.04 eV (9%). Its effect on the mass differed by under 4% of the mass for nine in ten.", "r²SCAN, a meta-GGA": {"k_mesh": "3×3×3, through Γ", "spin": "It was run without spin.", "outcome": "Each dopant gives 1 free hole to the host's valence band, or 2.2×10²⁰ cm⁻³.", "undoped_gap_eV": 0.774, "gap_change_eV": -0.047, "conduction_edge": {"shift_eV": 0.016, "weight_kept_percent": 99, "on_the_dopant_percent": 0.3}, "valence_edge": {"shift_eV": 0.063, "weight_kept_percent": 92, "on_the_dopant_percent": 2.5}, "next_valleys": [{"band": "conduction", "at": "L", "from_the_edge_when_undoped_eV": 0.421, "change_eV": 0.003}], "free_holes": {"with_the_dopant": {"fermi_level_below_the_valence_edge_eV": 0.125, "fermi_level_below_the_conduction_edge_eV": 0.852, "optical_mass_in_electron_masses": 0.293, "unscreened_plasma_energy_eV": 1.01}, "undoped_in_a_uniform_background": {"gap_change_eV": 0.005, "fermi_level_below_the_valence_edge_eV": 0.137, "optical_mass_in_electron_masses": 0.28, "unscreened_plasma_energy_eV": 1.03}, "undoped_with_rigid_bands": {"fermi_level_below_the_valence_edge_eV": 0.137, "optical_mass_in_electron_masses": 0.28, "unscreened_plasma_energy_eV": 1.03, "states_at_the_fermi_level_per_eV_cm3": 2.5e+21}, "rigid_bands'_change_with_spin_orbit_coupling": {"fermi_level's_depth_eV": 0.051, "optical_mass_percent": 19}}, "band_at_the_fermi_surface": {"slope_over_the_undoped_band's": 0.95, "at_each_pair_of_k_points": [0.96, 0.96, 0.96, 0.95], "with_only_the_seven_nearest_put_down_to_the_array": 0.93, "with_the_array's_own_slowing": 0.9, "weight_kept_percent": 83, "on_the_dopant_percent": 3.3, "mostly_in_its_shell": "p", "on_the_replaced_atom_when_undoped_percent": 0.4}, "scattering_potential_for_holes_eV_ang3": 150.0}, "TASK, a meta-GGA made for band gaps": {"k_mesh": "3×3×3, through Γ", "spin": "It was run without spin.", "outcome": "Each dopant gives 1 free hole to the host's valence band, or 2.2×10²⁰ cm⁻³.", "undoped_gap_eV": 1.105, "gap_change_eV": -0.052, "conduction_edge": {"shift_eV": 0.016, "weight_kept_percent": 99, "on_the_dopant_percent": 0.3}, "valence_edge": {"shift_eV": 0.068, "weight_kept_percent": 92, "on_the_dopant_percent": 2.4}, "next_valleys": [{"band": "conduction", "at": "L", "from_the_edge_when_undoped_eV": 0.541, "change_eV": 0.001}], "free_holes": {"with_the_dopant": {"fermi_level_below_the_valence_edge_eV": 0.14, "fermi_level_below_the_conduction_edge_eV": 1.193, "optical_mass_in_electron_masses": 0.269, "unscreened_plasma_energy_eV": 1.05}, "undoped_in_a_uniform_background": {"gap_change_eV": 0.005, "fermi_level_below_the_valence_edge_eV": 0.153, "optical_mass_in_electron_masses": 0.256, "unscreened_plasma_energy_eV": 1.08}, "undoped_with_rigid_bands": {"fermi_level_below_the_valence_edge_eV": 0.153, "optical_mass_in_electron_masses": 0.256, "unscreened_plasma_energy_eV": 1.08, "states_at_the_fermi_level_per_eV_cm3": 2.2e+21}}, "band_at_the_fermi_surface": {"slope_over_the_undoped_band's": 0.95, "at_each_pair_of_k_points": [0.95, 0.95, 0.95, 0.95], "with_only_the_seven_nearest_put_down_to_the_array": 0.93, "with_the_array's_own_slowing": 0.9, "weight_kept_percent": 84, "on_the_dopant_percent": 3.2, "mostly_in_its_shell": "p", "on_the_replaced_atom_when_undoped_percent": 0.4}, "scattering_potential_for_holes_eV_ang3": 170.0}, "LAK, a meta-GGA made for gaps and bonding": {"k_mesh": "3×3×3, through Γ", "spin": "It was run without spin.", "outcome": "Each dopant gives 1 free hole to the host's valence band, or 2.2×10²⁰ cm⁻³.", "undoped_gap_eV": 1.112, "gap_change_eV": -0.061, "conduction_edge": {"shift_eV": 0.016, "weight_kept_percent": 99, "on_the_dopant_percent": 0.3}, "valence_edge": {"shift_eV": 0.077, "weight_kept_percent": 89, "on_the_dopant_percent": 3.3, "split_between": [{"shift_eV": -0.384, "weight_percent": 10}, {"shift_eV": 0.077, "weight_percent": 89}]}, "next_valleys": [{"band": "conduction", "at": "L", "from_the_edge_when_undoped_eV": 0.45, "change_eV": 0.002}], "free_holes": {"with_the_dopant": {"fermi_level_below_the_valence_edge_eV": 0.117, "fermi_level_below_the_conduction_edge_eV": 1.167, "optical_mass_in_electron_masses": 0.32, "unscreened_plasma_energy_eV": 0.968}, "undoped_in_a_uniform_background": {"gap_change_eV": 0.004, "fermi_level_below_the_valence_edge_eV": 0.134, "optical_mass_in_electron_masses": 0.296, "unscreened_plasma_energy_eV": 1.01}, "undoped_with_rigid_bands": {"fermi_level_below_the_valence_edge_eV": 0.134, "optical_mass_in_electron_masses": 0.296, "unscreened_plasma_energy_eV": 1.01, "states_at_the_fermi_level_per_eV_cm3": 2.5e+21}}, "band_at_the_fermi_surface": {"slope_over_the_undoped_band's": 0.93, "at_each_pair_of_k_points": [0.93, 0.93, 0.93, 0.92], "with_only_the_seven_nearest_put_down_to_the_array": 0.9, "with_the_array's_own_slowing": 0.86, "weight_kept_percent": 77, "on_the_dopant_percent": 4.5, "mostly_in_its_shell": "p", "on_the_replaced_atom_when_undoped_percent": 0.4}, "scattering_potential_for_holes_eV_ang3": 180.0}, "no_result": {"HSE06": "It wasn't run in this cell."}, "agreement": "The methods agree on the number of free carriers. At the undoped lattice the gap narrows in r²SCAN, TASK and LAK. Against the rigid bands', the optical mass changes by no more than 8% in r²SCAN, TASK and LAK."}, "run_times": ["PBEsol relaxation of a doped cell in VASP, 6 runs (64 atoms): 171 to 330 s each on 8 vCPUs (AMD EPYC, Intel Xeon).", "r²SCAN relaxation of a doped cell in VASP (64 atoms): 422 s on 16 vCPUs (AMD EPYC).", "r²SCAN relaxation of a doped cell in VASP, 3 runs (64 to 216 atoms): 1,102 to 3,073 s each on 32 vCPUs (AMD EPYC, Intel Xeon).", "r²SCAN bands of the doped cell in VASP (216 atoms): 3,171 s on 32 vCPUs (Intel Xeon).", "r²SCAN bands of the undoped cell in VASP (216 atoms): 2,831 s on 32 vCPUs (AMD EPYC).", "r²SCAN bands of the undoped cell with carriers in a uniform background in VASP (216 atoms): 2,676 s on 32 vCPUs (AMD EPYC).", "TASK bands of the doped cell in VASP (216 atoms): 5,435 s on 32 vCPUs (AMD EPYC).", "TASK bands of the undoped cell in VASP (216 atoms): 2,156 s on 32 vCPUs (AMD EPYC).", "TASK bands of the undoped cell with carriers in a uniform background in VASP (216 atoms): 2,442 s on 32 vCPUs (AMD EPYC).", "LAK bands of the doped cell in VASP (216 atoms): 3,062 s on 32 vCPUs (Intel Xeon).", "LAK bands of the undoped cell in VASP (216 atoms): 3,236 s on 32 vCPUs (AMD EPYC).", "LAK bands of the undoped cell with carriers in a uniform background in VASP (216 atoms): 2,493 s on 32 vCPUs (Intel Xeon).", "r²SCAN stress of the doped cell in VASP (216 atoms): 2,331 s on 32 vCPUs (AMD EPYC).", "r²SCAN stress of the undoped cell in VASP (216 atoms): 1,239 s on 32 vCPUs (Intel Xeon)."]}